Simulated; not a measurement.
{"formula": "KBiP2S7", "space_group": "P2_1/c", "property": "electric field gradients and quadrupole couplings", "method": {"name": "r²SCAN+rVV10", "program": "dft", "known_error": "In our tests on 74 crystals, 83 quadrupole couplings of various elements lay typically 10% from the measured ones, and within 25% four times in five, though small ones can be far off."}, "notes": ["The gradients are for atoms at rest. Vzz is the tensor's principal value of largest size. A coupling is the size of eQVzz/h, for the isotope's tabulated quadrupole moment Q (Stone, IAEA, INDC(NDS)-0833, 2021, and for Bi arXiv:2503.19488). A site's number counts its element's sites in the structure's order. The gradients are calculated with harder PAW data than usual, which can change the gradients at elements other than Bi by about a tenth.", "Spin–orbit coupling is left out, which can move the gradients at and beside Bi. In our tests it moved some heavy elements' by next to nothing, and Bi's in Bi₂Se₃ by over half.", "The remaining notes are on the crystal's structure and ground state.", "Without spin–orbit coupling, the gap in r²SCAN+rVV10 of a compound of Pb, Bi or Po can be far wider than the real one, as it is in PbTe and Bi₂Te₃.", "With spin–orbit coupling a gap in r²SCAN+rVV10 is usually too narrow, so it needn't be nearer the real one than the gap without."], "caution": "The crystal's structure or ground state is in some doubt; see the notes after the results.", "structure": {"cell": {"a": 9.507, "b": 12.283, "c": 9.115, "beta": 90.35}, "sites": [["K", "4e", 0.1151, 0.1911, 0.1267], ["Bi", "4e", 0.3426, 0.639, 0.6204], ["P", "4e", 0.2203, 0.6028, 0.9805], ["P", "4e", 0.319, 0.0372, 0.8008], ["S", "4e", 0.1149, 0.7072, 0.1113], ["S", "4e", 0.1218, 0.5532, 0.7943], ["S", "4e", 0.1651, 0.5295, 0.4263], ["S", "4e", 0.2477, 0.0523, 0.5799], ["S", "4e", 0.3469, 0.1955, 0.8509], ["S", "4e", 0.4067, 0.6728, 0.9293], ["S", "4e", 0.4956, 0.5549, 0.3135]], "relaxed_in": "r²SCAN+rVV10", "starting_structure": "a calculated one from the Materials Project"}, "values": {"sites": {"K": {"Vzz_1e21_V_per_m2": 0.52, "asymmetry": 0.24, "isotope": "39K", "quadrupole_coupling_size_MHz": 0.757, "highest_NQR_line_MHz": 0.382}, "Bi": {"Vzz_1e21_V_per_m2": -10.4, "asymmetry": 0.63, "Vzz_axis": "at 32° to its shortest bond (to S)", "isotope": "209Bi", "quadrupole_coupling_size_MHz": 106, "highest_NQR_line_MHz": 17.1}, "P1": {"Vzz_1e21_V_per_m2": 3.0, "asymmetry": 0.18}, "P2": {"Vzz_1e21_V_per_m2": 2.91, "asymmetry": 0.48}, "S1": {"Vzz_1e21_V_per_m2": 17.4, "asymmetry": 0.41, "isotope": "33S", "quadrupole_coupling_size_MHz": 29.3, "highest_NQR_line_MHz": 15.0}, "S2": {"Vzz_1e21_V_per_m2": 16.9, "asymmetry": 0.45, "isotope": "33S", "quadrupole_coupling_size_MHz": 28.4, "highest_NQR_line_MHz": 14.7}, "S3": {"Vzz_1e21_V_per_m2": 16.6, "asymmetry": 0.68, "isotope": "33S", "quadrupole_coupling_size_MHz": 27.9, "highest_NQR_line_MHz": 15.0}, "S4": {"Vzz_1e21_V_per_m2": -20.7, "asymmetry": 0.64, "isotope": "33S", "quadrupole_coupling_size_MHz": 34.7, "highest_NQR_line_MHz": 18.5}, "S5": {"Vzz_1e21_V_per_m2": 17.8, "asymmetry": 0.31, "isotope": "33S", "quadrupole_coupling_size_MHz": 29.9, "highest_NQR_line_MHz": 15.2}, "S6": {"Vzz_1e21_V_per_m2": 15.9, "asymmetry": 0.45, "isotope": "33S", "quadrupole_coupling_size_MHz": 26.7, "highest_NQR_line_MHz": 13.8}, "S7": {"Vzz_1e21_V_per_m2": 16.5, "asymmetry": 0.47, "isotope": "33S", "quadrupole_coupling_size_MHz": 27.7, "highest_NQR_line_MHz": 14.3}}}, "ground_state": {"method": "r²SCAN+rVV10", "program": "dft", "energy_above_hull_meV_per_atom": 0, "magnetic_order": "none"}, "notes_on_the_results": {"notes": ["By Löwdin's projections, Bi's p orbital along the axis of Vzz holds 0.70 electrons, and the two across it 0.68 each on average. These counts move charge from anions to cations, so they compare only between sites with like neighbours, and to about 0.03 electron. In our tests an imbalance of under 0.2 electron followed the gradient poorly.", "The remaining notes are on the crystal's structure and ground state.", "The ground state's band edges weren't searched for again with spin–orbit coupling, so its gap with that may be too wide."]}, "run_times": {"this_property": ["r²SCAN+rVV10 single point with electric field gradients (44 atoms, 36 k-points, 800 eV cutoff): 79 s on 16 vCPUs (AMD EPYC).", "r²SCAN+rVV10 single point (44 atoms, 36 k-points): 43 s on 16 vCPUs (AMD EPYC).", "Together these used 33 vCPU-minutes."]}}